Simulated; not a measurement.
{"formula": "HfZn2", "space_group": "Fd-3m", "property": "the elastic constants, and the bulk, shear and Young's moduli, in a hybrid", "method": {"name": "small strains in a hybrid, starting from the crystal as relaxed in HSEsol", "program": "dft", "run_in": "HSEsol", "in_general": "The crystal is strained slightly along each independent direction, in the hybrid that relaxed it and its own magnetic order. Each cell's atoms are relaxed on a coarse k-mesh, and r²SCAN's change of stress on a fine one corrects for that, except in a magnetic or correlated insulator, or where a strain nearly closes r²SCAN's gap. The moduli are Hill's means at 0 K. The DFT code relaxes the crystal and each strained cell's atoms, and gives the stresses. Our own scripts combine them and fit the constants."}, "caution": "Some of these results are doubtful; see the notes after them.", "structure": {"origin_choice": 2, "cell": {"a": 7.275}, "sites": [["Hf", "8a", 0.125, 0.125, 0.125], ["Zn", "16d", 0.5, 0.5, 0.5]], "relaxed_in": "HSEsol", "starting_structure": "a measured one from the Crystallography Open Database"}, "values": {"bulk_modulus_in_GPa": 121, "shear_modulus_in_GPa": 80, "Young's_modulus_in_GPa": 196}, "notes_on_the_results": {"notes": ["The DFT code strained the relaxed crystal in HSEsol. Its largest moment is 0.59 μB. Its stresses are corrected for a coarse k-mesh by runs of r²SCAN. r²SCAN has next to no gap there, so a second coarse mesh checks that correction. HSE06 is poor for d metals. In a magnetic alloy or element, HSEsol has several states of the d orbitals, and one of lower symmetry may lie below this one. In our tests in HSE06 one did in four of eight such metals, by 0.04 to 0.21 eV per atom.", "Elastic constants in GPa (atoms relaxed under strains of about 2%): C₁₁ = 218, C₁₂ = 72.6, C₄₄ = 84.8.", "A polycrystal, by Hill's mean: bulk modulus 121 GPa, shear modulus 79.8 GPa, Young's modulus 196 GPa, Poisson's ratio 0.23.", "With 216 k-points on the coarse mesh in place of 125, the bulk and shear moduli are 121 and 79.7 GPa, and single strains' stiffnesses move by up to 2%.", "Held at HSEsol's lattice and not its own, and with its atoms relaxed, r²SCAN gives a bulk modulus of 125 GPa and a shear modulus of 78.0 GPa."], "on_the_method": {"caveats": ["The DFT code strained the relaxed crystal in HSEsol. Its largest moment is 0.59 μB. Its stresses are corrected for a coarse k-mesh by runs of r²SCAN.", "With 216 k-points on the coarse mesh in place of 125, the bulk and shear moduli are 121 and 79.7 GPa, and single strains' stiffnesses move by up to 2%.", "r²SCAN has next to no gap there, so a second coarse mesh checks that correction. HSE06 is poor for d metals. In a magnetic alloy or element, HSEsol has several states of the d orbitals, and one of lower symmetry may lie below this one. In our tests in HSE06 one did in four of eight such metals, by 0.04 to 0.21 eV per atom."]}}, "run_times": {"this_calculation": ["r²SCAN relaxation in a fixed cell for the elastic constants, 3 runs (6 atoms, 13×13×13 k-mesh, spin-polarised): from 14 s (1 step) to 1.7 min (3 steps) on 16 vCPUs (AMD EPYC), summing to 3.5 min.", "HSEsol relaxation in a fixed cell for the elastic constants, 3 runs (6 atoms, 5×5×5 k-mesh, spin-polarised): from 47 s (1 step) to 4.0 min (3 steps) on 16 vCPUs (AMD EPYC), summing to 6.5 min.", "r²SCAN single point for the elastic constants, 6 runs (6 atoms, spin-polarised): from 13 s (5×5×5 k-mesh) to 47 s (13×13×13 k-mesh) on 4 vCPUs (AMD EPYC), summing to 2.9 min.", "r²SCAN single point for the elastic constants, 2 runs (6 atoms, 13×13×13 k-mesh, spin-polarised): 30 to 36 s each on 16 vCPUs (AMD EPYC).", "HSEsol single point for the elastic constants, 2 runs (6 atoms, 6×6×6 k-mesh, spin-polarised): 3.0 to 3.5 min each on 16 vCPUs (AMD EPYC).", "Together these used 4.9 vCPU-hours."]}}